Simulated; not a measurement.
{"formula": "Ba7Al13", "space_group": "P-3m1", "property": "surface energy and work function", "of": {"face": "(1 0 -1 1)", "terminations": ["Ba, with Al at 0.09 Å beneath it as cut", "Ba, with Ba at 0.24 Å and Al at 0.79 Å beneath it as cut"]}, "method": {"name": "r²SCAN on a slab", "program": "dft", "known_error": "In our r²SCAN tests, work functions were 0.2 eV too low on average and up to 0.7 (37 faces of 16 crystals), and five elements' mean surface energies within 21% of measurement; compounds' are untested."}, "notes": ["The surface stress is rough: in our test on one face of a metal, it went from 0.8 to 1.9 N/m with the mesh and the thickness.", "The slab's two sides differ, so its energy and stress are their means, and any pair of numbers is in the order of the terminations.", "The slab is bare and stoichiometric. A learned potential (PET-OMat) chose its cut and starting positions, from which r²SCAN relaxed it, with its middle held. A reconstruction may have been missed, and no other thickness was tried."], "caution": "Some of these results are doubtful; see the notes after them.", "structure": {"cell": {"a": 6.039, "c": 17.274}, "sites": [["Ba", "1a", 0, 0, 0], ["Ba", "2c", 0, 0, 0.3929], ["Ba", "2d", "1/3", "2/3", 0.1084], ["Ba", "2d", "1/3", "2/3", 0.322], ["Al", "2d", "1/3", "2/3", 0.6538], ["Al", "2d", "1/3", "2/3", 0.9009], ["Al", "3f", 0.5, 0, 0.5], ["Al", "6i", 0.1616, 0.8384, 0.784]], "relaxed_in": "r²SCAN", "starting_structure": "a calculated one from the Materials Project", "slab": {"atoms": 60, "thickness_A": 15.0, "surface_cell": {"a": 6.04, "b": 18.3, "gamma": 80.5}}}, "values": {"mean_surface_energy_J_per_m2": 0.63, "work_function_eV": [2.19, 1.86], "mean_tensile_surface_stress_averaged_over_directions_N_per_m": 0.6, "outer_atoms_move_out_from_slab_middle_A": [{"Ba": 0.08}, {"Ba": 0.07}]}, "ground_state": {"method": "r²SCAN", "program": "dft", "energy_above_hull_meV_per_atom": 30, "magnetic_order": "none"}, "notes_on_the_results": {"notes": ["Relaxing moves Al atoms by up to 1.2 Å, so the values are of a face that has rearranged, and may no longer end as it was cut.", "The cut breaks 26.6 Ba–Al (3.49 to 4.10 Å), 8.3 Al–Al (2.70 to 3.18 Å) and 8.3 Ba–Ba (3.69 to 3.96 Å) bonds per nm², for the two new faces together.", "Another cut of this face gives 0.65 J/m², as the mean of its two sides."]}, "run_times": {"this_property": ["The learned potential PET-OMat, first guess at the structure, which DFT may not use (20 atoms): 20 s on 4 vCPUs (AMD EPYC).", "The learned potential PET-OMat, screening and relaxations of candidate slabs, 3 runs (at most 112 atoms): from 46 s (1 face) to 5.5 min (13 faces) on 16 vCPUs (AMD EPYC), summing to 8.7 min.", "r²SCAN relaxation in a fixed cell, 7 runs (cell with vacuum): from 24 s (20 atoms, 36 k-points, 4 steps) to 94 s (60 atoms, 12 k-points, 7 steps) on 16 vCPUs (AMD EPYC), summing to 8.1 min.", "r²SCAN single point, 11 runs: from 14 s (20 atoms, 324 k-points) to 2.6 min (60 atoms, 27 k-points, cell with vacuum) on 16 vCPUs (AMD EPYC), summing to 12 min.", "Together these used 7.7 vCPU-hours.", "These runs were for 7 cuts of its faces together."]}}